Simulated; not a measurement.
{"formula": "La5YP6", "space_group": "C2/m", "property": "surface energy and work function", "of": {"face": "(1 3 1)", "termination": "La5YP6, with La5YP6 at 2.99 Å beneath it as cut"}, "method": {"name": "r²SCAN+rVV10 on a slab", "program": "dft", "known_error": "In our r²SCAN tests, work functions were 0.2 eV too low on average and up to 0.7 (37 faces of 16 crystals), and five elements' mean surface energies within 21% of measurement; compounds' are untested."}, "notes": ["The surface stress is rough: in our test on one face of a metal, it went from 0.8 to 1.9 N/m with the mesh and the thickness.", "The cut breaks 9.3 La–P (2.99 to 3.05 Å) and 1.9 Y–P (2.93 Å) bonds per nm², for the two new faces together.", "The slab is bare and stoichiometric. A learned potential (PET-OMat) chose its cut and starting positions, from which r²SCAN+rVV10 relaxed it. A reconstruction may have been missed, and no other thickness was tried."], "caution": "The crystal's structure or ground state is in some doubt; see the notes after the results.", "values": {"surface_energy_J_per_m2": 0.82, "work_function_eV": 3.84, "tensile_surface_stress_averaged_over_directions_N_per_m": 1.2, "outer_atoms_move_out_from_slab_middle_A": {"P": -0.04, "La": -0.05, "Y": -0.22}}, "structure": {"cell": {"a": 7.336, "b": 12.705, "c": 7.335, "beta": 109.48}, "sites": [["La", "2a", 0, 0, 0], ["La", "4g", 0, 0.3326, 0], ["La", "4h", 0, 0.1664, 0.5], ["Y", "2d", 0, 0.5, 0.5], ["P", "4i", 0.2566, 0, 0.7458], ["P", "8j", 0.2445, 0.3372, 0.7452]], "relaxed_in": "r²SCAN+rVV10", "starting_structure": "a calculated one from the Alexandria database", "slab": {"atoms": 48, "thickness_A": 12.0, "surface_cell": {"a": 9.47, "b": 11.98, "gamma": 71.6}}}, "ground_state": {"method": "r²SCAN+rVV10", "program": "dft", "energy_above_hull_meV_per_atom": 15, "magnetic_order": "none"}, "notes_on_the_results": {"notes": ["The remaining notes are on the crystal's structure and ground state.", "The ground state's bands, in r²SCAN+rVV10, touch or overlap only slightly, and that functional can close a real gap."]}, "run_times": {"this_property": ["The learned potential PET-OMat, first guess at the structure, which DFT may not use (12 atoms): 9 s on 4 vCPUs (AMD EPYC).", "The learned potential PET-OMat, screening and relaxations of candidate slabs, 3 runs (at most 112 atoms): from 25 s (1 face) to 3.6 min (17 faces) on 16 vCPUs, summing to 4.4 min.", "r²SCAN+rVV10 relaxation in a fixed cell, 3 runs (cell with vacuum, 4 steps): from 31 s (24 atoms, 25 k-points) to 63 s (48 atoms, 16 k-points) on 16 vCPUs (AMD EPYC), summing to 2.4 min.", "r²SCAN+rVV10 single point, 6 runs: from 32 s (12 atoms, 660 k-points) to 64 s (12 atoms, 770 k-points) on 16 vCPUs (AMD EPYC), summing to 4.7 min.", "r²SCAN+rVV10 single point with band energies (24 atoms, 64 k-points, bands at 20 k-points, cell with vacuum): 2.2 min on 16 vCPUs (Intel Xeon).", "Together these used 3.6 vCPU-hours.", "These runs were for 3 cuts of its faces together."]}}